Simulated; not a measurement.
{"formula": "RbBa2P5O15", "space_group": "Pc", "property": "relaxed structure and ground state", "method": {"name": "r²SCANh", "program": "dft", "in_general": "The crystal is relaxed with density functional theory in a plane-wave PAW code, using r²SCANh, a hybrid of r²SCAN with a tenth of exact exchange, with spin. DFT starts from a learned potential's guess (PET-MAD or PET-OMat) where that lies near the starting structure, and from the starting structure too where the guess goes far. A few collinear magnetic orders are tried wherever a moment survives, and the relaxation keeps the starting symmetry unless such an order lowers it. All this is at 0 K, for perfectly ordered crystals, without zero-point energy, spin–orbit coupling, a Hubbard U or long-range dispersion forces. Here r²SCAN relaxes each crystal first and searches its magnetic orders. r²SCANh then relaxes it again on a coarser k-mesh, and its energy is corrected to the usual mesh by the change that r²SCAN shows between the two. That leaves an error of about 2 meV per atom in an insulator, and up to 20 in a metal. Where both functionals give a crystal no moments and a gap of over 0.15 eV, and r²SCAN shows that the coarser mesh displaces its structure, that is corrected in the same way."}, "structure": {"cell": {"a": 8.699, "b": 7.325, "c": 13.917, "beta": 128.46}, "sites": [["Rb", "2a", -0.0005, 0.1424, -0.0004], ["Ba", "2a", 0.1826, 0.3401, 0.3784], ["Ba", "2a", 0.5924, 0.3703, 0.2902], ["P", "2a", 0.0923, 0.3929, 0.6082], ["P", "2a", 0.392, 0.1581, 0.9846], ["P", "2a", 0.4159, 0.1523, 0.7834], ["P", "2a", 0.7602, 0.3453, 0.6195], ["P", "2a", 0.8056, 0.0496, 0.1859], ["O", "2a", 0.199, 0.4556, 0.1983], ["O", "2a", 0.2351, 0.224, 0.6464], ["O", "2a", 0.2948, 0.0126, 0.4782], ["O", "2a", 0.3295, 0.2111, 0.8533], ["O", "2a", 0.3602, 0.3237, 0.0331], ["O", "2a", 0.4251, 0.0483, 0.2775], ["O", "2a", 0.5782, 0.3591, 0.4902], ["O", "2a", 0.5888, 0.268, 0.8286], ["O", "2a", 0.6203, 0.1232, 0.0556], ["O", "2a", 0.7587, 0.1627, 0.6807], ["O", "2a", 0.8118, 0.1243, 0.2877], ["O", "2a", 0.8163, 0.495, 0.7076], ["O", "2a", 0.9367, 0.2998, 0.6163], ["O", "2a", 0.9781, 0.0828, 0.1911], ["O", "2a", 0.9949, 0.434, 0.4771]], "relaxed_in": "r²SCANh", "starting_structure": "a measured one from the Crystallography Open Database", "before_relaxation": {"space_group": "Pc", "cell": {"a": 8.681, "b": 7.312, "c": 13.837, "beta": 128.5}, "sites": [["Rb", "2a", 0, 0.1419, 0], ["Ba", "2a", 0.1846, 0.3415, 0.3802], ["Ba", "2a", 0.5922, 0.3731, 0.2901], ["P", "2a", 0.092, 0.395, 0.6084], ["P", "2a", 0.3895, 0.158, 0.984], ["P", "2a", 0.4145, 0.1497, 0.7819], ["P", "2a", 0.761, 0.3446, 0.6209], ["P", "2a", 0.8058, 0.0506, 0.1867], ["O", "2a", 0.1997, 0.4541, 0.1991], ["O", "2a", 0.2359, 0.2261, 0.6442], ["O", "2a", 0.291, 0.0118, 0.4781], ["O", "2a", 0.3274, 0.2117, 0.851], ["O", "2a", 0.3575, 0.3255, 0.0327], ["O", "2a", 0.4195, 0.0506, 0.2748], ["O", "2a", 0.5796, 0.3578, 0.4915], ["O", "2a", 0.5911, 0.2612, 0.8286], ["O", "2a", 0.6195, 0.1222, 0.0555], ["O", "2a", 0.7635, 0.1626, 0.6838], ["O", "2a", 0.8168, 0.1234, 0.2912], ["O", "2a", 0.8184, 0.4955, 0.7093], ["O", "2a", 0.9381, 0.2991, 0.6175], ["O", "2a", 0.9764, 0.0848, 0.1891], ["O", "2a", 0.9928, 0.4389, 0.4768]]}}, "values": {"volume_Å3_per_atom": 15.1, "density_g_per_cm3": 3.61, "formation_energy_eV_per_atom": -2.698, "band_gap_eV": 6.92, "least_direct_gap_eV": 6.96, "magnetic_order": "none"}, "measured": ["Measured at 173 K: a = 8.681 Å, b = 7.312 Å, c = 13.837 Å and β = 128.50° (Zhao et al., Journal of the American Chemical Society, 2014; COD 4121993). The relaxed volume is 1.0% larger. In the measured cell, the relaxed fractional coordinates put every atom within 0.06 Å of its measured place."], "notes_on_the_results": {"notes": ["Relaxed RbBa₂P₅O₁₅: space group Pc, 46 atoms in the primitive cell, 15.10 Å³ per atom, 3.61 g/cm³", "Neighbours: Rb has 10 O at 2.82 to 3.54 Å [2 more O at 3.81 to 3.84 Å]. Ba1 and Ba2 have 8 O at 2.64 to 3.07 Å [more O from 3.57 Å]. P1, P2, P3, P4 and P5 have 4 O at 1.48 to 1.63 Å. O1, O5 and O15 have 1 P at 1.49 Å, 2 Ba at 2.73 to 2.99 Å and 1 Rb at 3.12 to 3.16 Å. O2 and O10 have 2 P at 1.59 to 1.63 Å (129 to 139° apart) and 1 Rb at 3.22 to 3.54 Å. O3, O8 and O14 have 1 P at 1.48 Å, 1 Ba at 2.64 to 2.78 Å and 1 Rb at 2.82 to 2.99 Å. O4, O9 and O13 have 2 P at 1.58 to 1.62 Å (132 to 142° apart). O6 has 1 P at 1.48 Å, 1 Ba at 2.72 Å and 1 Rb at 3.37 Å. O7 and O12 have 1 P at 1.48 to 1.49 Å and 2 Ba at 2.76 to 2.98 Å. O11 has 1 P at 1.49 Å, 2 Ba at 2.64 and 3.07 Å and 1 Rb at 3.03 Å. The shortest Ba–P distance is 3.40 Å and Rb–P 3.55 Å.", "Formation energy: −2.698 eV per atom, from bcc Rb (space group Im-3m), bcc Ba (space group Im-3m), black P (space group Cmce; measured enthalpies usually start from red P or else from white P, which lies higher) and O₂ molecules.", "Magnetism: no moments.", "r²SCAN had relaxed the crystal to 15.16 Å³ per atom.", "Band gap (r²SCANh): 6.92 eV, indirect, from the zone-boundary point k = (0.5, 0.5, 0) to Γ. The least direct gap is 6.96 eV, at Γ. On this structure r²SCAN's gap is 6.03 eV, and its least direct gap is 6.07 eV. Here k is in the reciprocal axes of the conventional cell."]}, "run_times": {"this_calculation": ["The learned potential PET-MAD, first guess at the structure, which DFT may not use (46 atoms): 21 s on 4 vCPUs (AMD EPYC).", "r²SCAN single point, 3 runs (46 atoms): from 28 s to 94 s (both of those: 75 k-points) on 16 vCPUs, summing to 3.2 min.", "r²SCAN single point (46 atoms, 8 k-points): 62 s on 4 vCPUs (Intel Xeon).", "r²SCAN relaxation (46 atoms, 18 k-points, 8 steps): 27 s on 16 vCPUs (AMD EPYC).", "r²SCANh relaxation (46 atoms, 8 k-points, 7 steps): 3.5 min on 16 vCPUs (AMD EPYC).", "r²SCAN single point with band energies, 2 runs (46 atoms, 18 k-points): 34 s (bands at 21 k-points) and 39 s (bands at 60 k-points) on 16 vCPUs (AMD EPYC).", "r²SCANh single point with band energies (46 atoms, 8 k-points, bands at 2 k-points): 3.3 min on 16 vCPUs (Intel Xeon).", "Together these used 3.2 vCPU-hours."]}}